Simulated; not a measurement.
{"formula": "ScNbC2", "space_group": "R-3m", "property": "band gap", "method": {"name": "HSE06, without phonons or spin–orbit coupling", "program": "dft", "known_error": "In our tests HSE06 closed several narrow gaps, of up to 0.3 eV, and an optical one of 0.75 eV. A zero can also be false where the real crystal has a lower symmetry."}, "structure": {"cell": {"a": 3.202, "c": 15.907}, "sites": [["Sc", "3a", 0, 0, 0], ["Nb", "3b", 0, 0, 0.5], ["C", "6c", 0, 0, 0.2452]], "relaxed_in": "r²SCAN", "starting_structure": "a calculated one, made by putting other elements into a structure from the Materials Project or the Crystallography Open Database and relaxing it with the learned potential PET-OMat"}, "values": {"band_gap_eV": 0.0}, "ground_state": {"method": "r²SCAN", "program": "dft", "energy_above_hull_meV_per_atom": 0, "band_gap_eV": 0.0, "magnetic_order": "none"}, "run_times": {"this_property": ["HSE06 single point with band energies (4 atoms, 432 k-points, bands at 2 k-points): 11 s on 16 vCPUs (AMD EPYC)."]}}